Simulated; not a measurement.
{"material": "amorphous Hf₆₀Sr₃₅Sc₅ oxide", "nominal_atomic_percent": {"Hf": 22.86, "O": 61.9, "Sc": 1.9, "Sr": 13.33}, "how_its_cells_were_made": "The learned potential PET-MAD-S 1.6 cooled 6 melts of about 101 atoms (starting temperature 4300 to 4500 K) at 94 to 99 K/ps, with its pressure corrected to DFT's, to 45% of their starting temperature, and then to 300 K in a few ps. VASP, in r²SCAN+rVV10 without spin, then relaxed each glass's atoms and volume at 0 K. Springs kept the hot anions from pairing. So fast a quench leaves more disorder than a real glass has, and the composition may really crystallise or unmix.", "cell": "Number 5 of 6. One cell's values scatter about the glass's.", "atoms_in_the_cell": {"Hf": 23, "O": 62, "Sc": 2, "Sr": 13}, "structure": {"method": "A learned potential's quench, last relaxed in r²SCAN+rVV10 by our DFT code.", "cubic_cell_side_angstrom": 11.333, "positions_angstrom": {"Hf": [[1.56, 5.67, 10.99], [6.93, 9.27, 10.93], [8.93, 11.0, 4.47], [10.72, 4.98, 1.98], [10.49, 4.23, 5.9], [9.41, 1.73, 1.89], [4.98, 6.67, 3.17], [0.79, 10.96, 2.24], [6.34, 0.22, 1.82], [2.59, 3.9, 2.03], [9.77, 7.28, 10.21], [3.05, 8.4, 6.18], [8.22, 5.12, 7.46], [9.44, 11.05, 10.17], [3.24, 0.69, 4.31], [5.63, 9.99, 4.75], [0.85, 1.97, 11.1], [7.55, 0.49, 7.34], [0.86, 6.47, 7.47], [5.41, 2.66, 7.14], [4.36, 2.99, 10.71], [3.38, 0.22, 0.36], [0.33, 2.1, 4.13]], "O": [[7.43, 1.83, 2.15], [2.85, 11.21, 2.29], [1.12, 0.23, 4.26], [8.56, 4.63, 5.41], [9.6, 1.76, 4.0], [4.24, 3.42, 8.72], [8.06, 7.76, 0.15], [0.23, 1.82, 2.06], [8.67, 1.21, 8.88], [6.09, 3.85, 10.91], [2.08, 9.56, 7.51], [2.37, 7.45, 10.9], [0.2, 2.32, 6.14], [10.19, 6.04, 6.81], [7.88, 10.87, 0.51], [10.03, 1.34, 11.3], [11.13, 4.11, 3.85], [7.83, 10.0, 9.25], [1.38, 5.27, 9.1], [2.34, 2.68, 3.75], [3.73, 1.53, 6.18], [6.98, 1.85, 6.06], [5.39, 9.9, 0.83], [10.87, 11.04, 8.8], [3.42, 10.04, 10.42], [5.14, 1.25, 0.41], [5.61, 8.09, 9.87], [10.87, 6.24, 0.12], [0.25, 2.35, 9.28], [10.11, 9.25, 10.84], [11.06, 7.71, 8.73], [9.48, 0.27, 6.39], [6.97, 6.49, 6.86], [3.37, 7.17, 4.4], [8.6, 5.86, 9.39], [5.98, 8.22, 4.08], [1.44, 5.57, 2.09], [6.86, 3.85, 8.12], [4.11, 4.74, 2.92], [5.0, 7.14, 1.3], [2.82, 2.25, 0.91], [9.24, 3.77, 1.39], [0.56, 9.09, 2.04], [9.98, 11.1, 2.54], [5.14, 4.15, 5.91], [1.19, 11.33, 0.27], [7.3, 10.49, 3.34], [7.25, 10.31, 5.97], [9.94, 6.55, 2.81], [3.5, 10.11, 4.81], [9.63, 3.48, 7.6], [4.88, 9.23, 6.64], [5.14, 0.48, 3.6], [0.7, 3.86, 0.49], [9.71, 9.25, 4.62], [1.08, 4.8, 6.38], [2.81, 1.46, 9.98], [5.83, 0.87, 8.25], [1.03, 7.77, 5.91], [6.7, 5.71, 3.19], [3.29, 4.62, 0.06], [3.05, 6.69, 7.28]], "Sc": [[4.12, 8.3, 11.24], [10.43, 1.59, 7.8]], "Sr": [[0.97, 7.44, 3.57], [5.02, 5.73, 8.39], [9.48, 8.84, 1.94], [3.1, 4.84, 5.17], [6.88, 3.44, 4.13], [7.01, 5.63, 0.82], [8.38, 3.25, 10.11], [8.23, 6.95, 4.63], [6.78, 8.56, 7.69], [1.13, 9.42, 9.93], [11.08, 9.64, 6.74], [3.73, 11.11, 8.16], [1.98, 3.09, 7.92]]}}, "density": {"method": "The volume that VASP's r²SCAN+rVV10 gave after the learned potential's quench.", "known_error": "It was 4% from the measured density (root mean square) in 45 oxide glasses and dense films.", "g_per_cm3": 7.22}, "thermal_conductivity": {"method": "Calculated by the harmonic theory of Allen and Feldman, in r²SCAN+rVV10 without spin, by our plane-wave PAW DFT code. That relaxed the cell's atoms again at its volume, to 0.003 eV/Å, and found its force constants by perturbation theory, at 500 eV and Γ. They were interpolated to 4×4×4 wavevectors, with the long-ranged forces of the Born charges. A mode's diffusivity sums its couplings to the others by the heat flux, and we gave that sum's delta function a Gaussian's standard deviation of 0.99 meV, which is four spacings of the lower half of the modes. The modes have Bose–Einstein statistics, and the structure is frozen at every temperature. Anharmonicity, the long free paths of sound waves, any electrons' heat and a film's interfaces are left out.", "known_error": "It usually reads low, and it failed its check on films. For about 55 bulk oxide glasses at room temperature, it gave a median 0.8 of the measured value, and 0.65 to 1.1 for eight in ten. About a quarter of those were measured as diffusivities, which we multiplied by our own heat capacities. For 19 oxide and nitride films the median was 0.8 too, but that range was 0.5 to 1.6, and it predicted the changes between one laboratory's films no better than assuming none. In–Zn and In–Ga–Zn oxides read 0.45 to 0.75, and no oxide of Hf or Zr could be checked. Other temperatures are nearly unchecked, and the cold values can be much lower still, as Si₃N₄'s was at 100 K.", "at_300_k_w_per_m_k": 0.675, "along_x_y_and_z_at_300_k_w_per_m_k": [0.713, 0.655, 0.658], "by_temperature_w_per_m_k": {"100 K": 0.357, "150 K": 0.477, "200 K": 0.567, "250 K": 0.63, "300 K": 0.675, "400 K": 0.731, "500 K": 0.761, "600 K": 0.779}}, "dielectric_response": {"method": "Perturbation theory in r²SCAN+rVV10 by our DFT code, on a shifted 2×2×2 mesh, with the ions' part from the harmonic modes at Γ. One soft mode can dominate that part in a cell.", "known_error": "These weren't themselves checked against measurements. In 356 oxide cells both constants were a median 2% above those of a method in VASP, whose static constant erred by about 25% against measured oxides. That one was 1.6 to 1.8 times too high for five of nine films with much La or Zr, and only 0.4 to 0.6 of the four highest measured constants, those of Nb₂O₅, SrTa₂O₆, LaLuO₃ and a bismuth borate.", "electronic_dielectric_constant": 3.76, "static_dielectric_constant": 15.6, "mean_born_charges_e": {"Hf": 4.62, "O": -2.37, "Sc": 3.81, "Sr": 2.56}}, "run_times": ["r²SCAN+rVV10 relaxation, perturbation theory with a field and Allen–Feldman sums in our DFT code (100 atoms): 870 s on 16 vCPUs (AMD EPYC)."]}